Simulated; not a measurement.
{"material": "amorphous Zn₇₅In₁₆Al₉ oxide", "family": "amorphous oxide semiconductors", "design": {"base": "Zn", "second": "Al", "second_percent": 9, "third": "In", "third_percent": 16, "fourth": null, "fourth_percent": 0}, "nominal_atomic_percent": {"Al": 4.24, "In": 7.53, "O": 52.94, "Zn": 35.29}, "method": "One cell of this glass, which learned potentials quenched from the melt and DFT then relaxed. One cell's values scatter about the glass's. Springs kept the hot anions from pairing. So fast a quench leaves more disorder than a real glass has, and the composition may really crystallise or unmix. VASP then calculated the cells in r²SCAN+rVV10 at one k-point, without spin. A cell counts as relaxed if no force is over 0.15 eV/Å. A learned potential proposes how the ions follow a strain or a field, and directions in which it slides are pinned. That can leave one cell's modulus a fifth too high. The moduli are Voigt's averages, an upper bound. Neighbours are counted within 1.32 times the cation's usual distance to its three nearest anions, and their means are over the cations. The mean bond length averages each kind of bond's median. The formation energy is from the elements' crystals and molecules, whose runs had their own cutoff and k-meshes, with no correction. The electrons' responses are plain r²SCAN's. ε∞ is from our DFT code, by perturbation theory on a 3×3×3 mesh, with the cells as VASP had relaxed them. The ions' part of κ is VASP's, with Born charges from a finite field at one k-point. The spectrum is VASP's, of independent electrons on a 3×3×3 mesh, with the empty bands raised by HSE06's shift. Tauc's line is fitted where α is 30,000 to 200,000 per cm, and no gap is given where it ends well below the cells' lowest transitions. The index is at 633 nm, from our DFT code's ε∞, with that spectrum's dispersion.", "check_against_measurements": {"summary": "Against measurements on dense films and bulk glasses of oxides and oxynitrides, this method's mean error, and its root-mean-square error in a change, were: density 1% low and 5% (45 cases); Young's modulus 18% low and 21% (29 cases); index 1% high and 3% (34 cases); dielectric constant κ 3% low and 37% (76 cases); Tauc gap 13% low and 23% (31 cases, and 1 with no value). Over amorphous materials of all sorts, they were 1% high and 2% for 50 bond lengths, and 1% high and 13% for 53 coordination numbers. No formation energy or thermal conductivity was compared. Those cases had ε∞ from VASP's finite field at one k-point, so the index and κ with our DFT code's ε∞ haven't been compared with measurements.", "properties": {"density": {"bar": "met", "least_change_taken_as_resolved": "12%"}, "Young's modulus": {"bar": "missed, with an error in a change of 21% (23% among films), against a bar of 11% and 64% for predicting no change", "least_change_taken_as_resolved": "26%"}, "refractive index": {"bar": "missed, with an error in a change of 4.1% among films, against a bar of 3.5% and 19% for predicting no change", "least_change_taken_as_resolved": "7%"}, "dielectric constant κ": {"bar": "missed, with an error in a change of 37% (45% among films), against a bar of 15% and 90% for predicting no change", "least_change_taken_as_resolved": "57%"}, "mean bond length": {"bar": "missed, with an error in a change of 2.7% among films, against a bar of 2% and 22% for predicting no change", "least_change_taken_as_resolved": "4%"}, "mean coordination number": {"bar": "missed, with an error in a change of 13% (15% among films), against a bar of 10% and 69% for predicting no change", "least_change_taken_as_resolved": "17%"}}}, "atoms_in_the_cell": {"Al": 4, "In": 8, "O": 54, "Zn": 36}, "density_g_per_cm3": 5.583, "youngs_modulus_gpa": 90.405, "mean_coordination": 4.375, "mean_bond_length_angstrom": 2.006, "formation_energy_ev_per_atom": -1.737, "static_dielectric_constant": 13.43, "refractive_index": 2.096, "bulk_modulus_gpa": 110.446, "shear_modulus_gpa": 33.15, "electronic_dielectric_constant": 4.135, "hse06_gap_between_levels_at_gamma_ev": 2.473, "failures": [], "structure_from_the_learned_potential": {"cubic_cell_side_angstrom": 10.836, "positions_angstrom": {"Al": [[8.846, 7.121, 4.426], [0.624, 3.655, 9.957], [0.789, 1.265, 5.57], [10.485, 9.91, 3.11]], "In": [[8.649, 10.773, 0.636], [6.387, 5.456, 0.334], [6.069, 1.136, 3.734], [5.124, 2.64, 8.706], [6.66, 9.424, 6.794], [7.986, 4.384, 3.59], [7.704, 1.67, 6.395], [10.278, 4.216, 6.621]], "O": [[4.675, 2.106, 10.798], [0.667, 1.857, 10.013], [7.037, 3.916, 1.717], [0.674, 0.784, 7.266], [10.02, 8.929, 1.612], [2.3, 7.237, 0.68], [3.79, 4.225, 8.998], [9.802, 10.369, 9.728], [4.537, 10.47, 3.319], [6.337, 3.109, 7.089], [5.307, 7.089, 10.261], [2.514, 1.058, 5.131], [4.354, 9.753, 0.399], [1.713, 4.236, 0.324], [9.808, 8.576, 4.256], [4.401, 5.139, 1.267], [1.024, 3.684, 8.215], [6.068, 5.048, 4.294], [8.154, 6.459, 10.808], [5.905, 10.023, 8.677], [1.388, 9.428, 3.142], [10.555, 0.245, 4.585], [2.753, 6.753, 8.114], [10.098, 0.615, 2.102], [7.904, 2.305, 4.377], [9.836, 4.247, 10.156], [8.041, 6.633, 2.926], [0.669, 8.729, 6.357], [0.809, 6.566, 3.043], [3.075, 7.368, 4.903], [3.697, 1.167, 8.051], [2.162, 4.3, 3.384], [8.374, 1.877, 10.669], [5.453, 6.207, 7.13], [6.55, 3.865, 9.801], [4.661, 2.554, 3.444], [5.209, 7.936, 2.614], [7.37, 9.116, 0.625], [4.592, 9.213, 6.145], [10.812, 7.415, 9.035], [8.462, 10.551, 6.796], [2.32, 1.25, 1.869], [7.778, 8.076, 8.195], [2.357, 9.526, 9.174], [9.38, 5.444, 4.876], [3.5, 4.12, 5.911], [8.813, 5.307, 7.757], [7.41, 7.62, 5.412], [0.114, 2.834, 5.15], [6.842, 0.655, 1.874], [9.174, 2.521, 7.643], [1.022, 5.564, 6.158], [6.019, 0.534, 5.747], [9.769, 3.639, 2.606]], "Zn": [[0.211, 4.76, 3.592], [4.156, 7.76, 0.921], [1.393, 9.88, 7.679], [3.92, 7.492, 6.704], [6.596, 8.529, 9.761], [5.834, 9.721, 1.737], [6.251, 6.931, 3.829], [4.141, 10.133, 9.246], [3.787, 0.651, 0.89], [2.176, 5.483, 1.761], [4.55, 6.008, 8.872], [9.733, 1.927, 3.629], [8.548, 7.692, 1.369], [9.392, 8.811, 8.845], [2.58, 5.529, 4.817], [6.558, 2.234, 0.596], [1.905, 7.725, 9.701], [2.515, 4.714, 7.501], [7.4, 6.466, 7.116], [8.175, 3.696, 8.85], [1.193, 7.932, 4.499], [9.848, 9.693, 5.891], [0.724, 1.187, 0.943], [0.805, 7.026, 7.32], [9.934, 1.158, 8.787], [4.243, 8.759, 4.166], [0.873, 8.007, 1.686], [1.93, 1.846, 8.388], [5.398, 4.49, 6.07], [3.551, 3.744, 0.115], [2.632, 0.081, 3.352], [5.091, 4.218, 2.761], [3.028, 2.857, 4.39], [9.004, 3.421, 0.864], [9.468, 6.077, 9.503], [4.112, 0.354, 6.273]]}}, "structure_relaxed_by_dft": {"cubic_cell_side_angstrom": 10.807, "positions_angstrom": {"Al": [[8.813, 7.102, 4.413], [0.618, 3.652, 9.918], [0.785, 1.263, 5.564], [10.458, 9.888, 3.108]], "In": [[8.64, 10.734, 0.633], [6.368, 5.448, 0.349], [6.067, 1.137, 3.723], [5.112, 2.628, 8.697], [6.648, 9.392, 6.772], [7.958, 4.372, 3.577], [7.691, 1.657, 6.382], [10.255, 4.205, 6.597]], "O": [[4.664, 2.086, 10.782], [0.674, 1.859, 9.983], [7.016, 3.897, 1.713], [0.668, 0.786, 7.256], [9.985, 8.921, 1.599], [2.288, 7.219, 0.672], [3.768, 4.198, 8.98], [9.792, 10.341, 9.705], [4.531, 10.456, 3.289], [6.336, 3.094, 7.089], [5.294, 7.07, 10.228], [2.508, 1.037, 5.137], [4.335, 9.725, 0.401], [1.697, 4.236, 0.317], [9.75, 8.569, 4.231], [4.386, 5.141, 1.26], [1.008, 3.686, 8.179], [6.045, 5.031, 4.294], [8.132, 6.43, 10.782], [5.909, 10.031, 8.647], [1.386, 9.392, 3.13], [10.533, 0.242, 4.578], [2.742, 6.725, 8.086], [10.072, 0.617, 2.104], [7.887, 2.306, 4.368], [9.799, 4.231, 10.114], [8.002, 6.599, 2.919], [0.672, 8.693, 6.32], [0.786, 6.549, 3.022], [3.085, 7.338, 4.874], [3.694, 1.163, 8.041], [2.175, 4.288, 3.361], [8.352, 1.86, 10.622], [5.433, 6.188, 7.112], [6.524, 3.87, 9.777], [4.649, 2.538, 3.434], [5.194, 7.915, 2.6], [7.352, 9.086, 0.613], [4.579, 9.191, 6.129], [10.788, 7.395, 9.007], [8.45, 10.521, 6.8], [2.308, 1.281, 1.897], [7.753, 8.049, 8.172], [2.362, 9.498, 9.145], [9.346, 5.429, 4.871], [3.493, 4.077, 5.901], [8.797, 5.299, 7.72], [7.376, 7.62, 5.396], [0.138, 2.839, 5.122], [6.86, 0.639, 1.88], [9.157, 2.524, 7.603], [1.021, 5.552, 6.107], [6.015, 0.524, 5.725], [9.741, 3.641, 2.594]], "Zn": [[0.218, 4.739, 3.598], [4.139, 7.74, 0.914], [1.39, 9.852, 7.651], [3.9, 7.482, 6.69], [6.569, 8.514, 9.731], [5.829, 9.692, 1.727], [6.213, 6.915, 3.831], [4.138, 10.135, 9.229], [3.784, 0.646, 0.94], [2.155, 5.48, 1.751], [4.537, 5.977, 8.856], [9.715, 1.926, 3.613], [8.53, 7.661, 1.37], [9.366, 8.789, 8.817], [2.607, 5.498, 4.805], [6.542, 2.221, 0.604], [1.908, 7.701, 9.667], [2.511, 4.707, 7.478], [7.377, 6.443, 7.093], [8.141, 3.694, 8.81], [1.196, 7.887, 4.485], [9.82, 9.662, 5.881], [0.722, 1.206, 0.95], [0.792, 6.995, 7.29], [9.897, 1.168, 8.774], [4.238, 8.749, 4.154], [0.864, 7.997, 1.665], [1.93, 1.842, 8.37], [5.386, 4.463, 6.062], [3.531, 3.722, 0.131], [2.616, 0.073, 3.358], [5.038, 4.221, 2.771], [3.007, 2.826, 4.366], [8.974, 3.415, 0.854], [9.443, 6.063, 9.474], [4.108, 0.355, 6.268]]}}, "run_times": ["r²SCAN response to a field in our DFT code, 4 runs (100 to 102 atoms): 25 to 28 s each on one H100."]}